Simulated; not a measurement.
{"fragment": "cyclo[CH(SiI3)CHCHCHCH]", "formula": "SiC5H5I3", "face": "hexagonal MoSi₂(10-11)", "about": "Part of a network of reactions for the thermal atomic layer deposition of MoSi2 on itself. The slab was cut from the crystal at rev-vdW-DF2's lattice (a = 4.612, c = 6.600 Å), and is 6.8 Å thick, with its lowest 45% of atoms held and Si outermost. In rev-vdW-DF2 it had the lowest surface energy, by only 0.7%, of 24 endings of 6 low-index faces that aren't polar, each in its smallest cell, at chemical potentials midway between those of the film's equilibria with its two neighbouring solids. In rev-vdW-DF2's tests of this slab with Cl, CO and an adatom, a finer k-mesh than the energies' moved an energy of adsorption by up to 0.02 eV (1.5%), a wider cell (where the site was the same) by 0.02 eV (1.3%), and more held layers by 0.03 eV (2.0%), where the percentages are of those energies' mean size. The solid MoSi2 of a cycle's reactions is the usual form, against which this one's static energy is +0.028 eV an atom in rev-vdW-DF2. The film is taken to be this form of the crystal, though it may grow in another, or be amorphous.", "method": "Plane-wave PAW DFT. rev-vdW-DF2 made the structures and vibrations, from starts that learned potentials proposed, and r²SCAN+rVV10, optB88-vdW and RPBE are single points on those structures. optB88-vdW is close kin to rev-vdW-DF2, so their agreement shows little, and RPBE has no dispersion, so it binds large fragments too weakly. A star marks what is adsorbed. Each fragment is alone in its cell on a clean face, where a film that grows is crowded and rough. Energies are electronic, with no zero-point energy unless they say so. The slab is Mo18Si42, with its lowest 27 atoms held, in a cell of 1.07 nm² by 25 Å, with a dipole correction. Its k-mesh is 2×2 shifted for structures and 3×3 for energies, which are extrapolated from a Gaussian smearing of 0.2 eV. Each energy had a search for lower electronic states. rev-vdW-DF2's also tested for a magnet, and the other methods have spin only where it found one. Free molecules and solids were relaxed in rev-vdW-DF2 too, in cells and meshes of their own, and each method has one cutoff for them and the slab. Atoms count as bonded within 1.22 times the sum of their covalent radii plus 0.1 Å, and hollows of different stacking aren't told apart. Wavenumbers are with the slab held still, so by the reduced mass the stretch of a bond to one of its atoms is too low, by up to about half where that atom is much the lighter.", "search": "The learned potential PET-MAD relaxed 112 starts, which were made by bringing the free molecule down onto the face, so a form that lies behind a barrier isn't among them. It then tried 96 changes to the lowest. Another learned potential relaxed 144 more starts. DFT relaxed 5 of the proposed structures.", "known_errors": ["Against 9 binding energies of H, O and small molecules on Ru, Rh and Ir, derived from measurements, the mean absolute error was 0.33 eV (29% of the mean size) in rev-vdW-DF2, 0.49 (43%) in r²SCAN+rVV10, 0.33 (29%) in optB88-vdW and 0.29 (25%) in RPBE. In rev-vdW-DF2, all of them were too strong. RPBE's error is mostly that of NH₃ and two alkanes, which it binds too weakly or not at all. In rev-vdW-DF2, 7 differences between them of over 0.2 eV (0.61 on average) were 25% off, and 100% had the right sign. So rev-vdW-DF2 missed our pass mark (0.2 eV and 25%, with differences under 50% off and 85% right in sign). Trends between faces are barely tested. No measured case had a halogen, a precursor or a large ligand, or was on Mo or a compound.", "A random 75 early fragments were searched again, about three times as hard and from another seed. In rev-vdW-DF2 that found a state over 0.1 eV lower (3% of a mean formation energy) in 6 of them, by at most 0.8 eV. The larger ones among them had had about 50 to 65 starts on PET-MAD, where later ones have 112."], "adsorption_energy_eV": {"reaction": "cyclo[CH(SiI3)CHCHCHCH](g) → cyclo[CH(SiI3)CHCHCHCH]*", "rev-vdW-DF2": -1.63, "r²SCAN+rVV10": -1.78, "optB88-vdW": -1.7, "RPBE": -0.1, "range": "1.68 eV, 129% of their mean size (0.15 eV without RPBE)", "signs": "agree"}, "formation_energy_eV": {"reaction": "3 HI(g) + SiH4(g) + 5 CH4(g) → cyclo[CH(SiI3)CHCHCHCH]* + 11 H2(g)", "rev-vdW-DF2": 2.19, "r²SCAN+rVV10": 2.72, "optB88-vdW": 2.01, "RPBE": 4.78, "range": "2.77 eV, 95% of their mean size (0.71 eV without RPBE)", "signs": "agree"}, "desorption": {"about": "Whole, by detailed balance with an ideal gas, assuming that every collision sticks with no barrier, on 15 sites a nm². It may react sooner. The adsorbate's atoms vibrate harmonically on a rigid slab, with imaginary modes and those under 50 cm⁻¹ raised to that, which understates the entropy of what is loosely bound.", "°C": [200, 300, 400], "rev-vdW-DF2_zero_point_change_on_adsorbing_eV": 0.02, "free_energy_of_adsorption_at_10_Pa_eV": {"rev-vdW-DF2": [-0.04, 0.28, 0.6], "r²SCAN+rVV10": [-0.19, 0.13, 0.45], "optB88-vdW": [-0.12, 0.2, 0.52]}, "log10_rate_constant_per_s": {"rev-vdW-DF2": [3.1, 6.0, 8.0], "r²SCAN+rVV10": [1.5, 4.7, 6.9], "optB88-vdW": [2.3, 5.3, 7.4], "range": [1.6, 1.3, 1.1]}, "unbound_at_this_structure_or_too_weakly_bound_for_a_rate_in": ["RPBE"]}, "in_rev-vdW-DF2": {"bonded": "C to 1 Si (×2)", "bonds_to_the_slab_Å": {"C11–Si(s)": [1.94], "C13–Si(s)": [1.95]}, "own_bonds_Å": {"I1–Si2": 2.49, "Si2–I3": 2.47, "Si2–I4": 2.46, "Si2–C5": 1.89, "C5–C7": 1.5, "C7–C9": 1.34, "C9–C11": 1.49, "C5–C13": 1.55, "C11–C13": 1.56}, "bader_charge_e": -1.14, "bader_charges_e": {"I1": -0.43, "Si2": 1.95, "I3": -0.46, "I4": -0.46, "C5": -0.67, "C7": -0.04, "C9": -0.04, "C11": -0.58, "C13": -0.58}, "work_function_eV": {"clean": 5.07, "with_it": 4.67}, "largest_move_of_a_slab_atom_Å": 0.28, "wavenumbers_cm-1": "7 14 21 37 40 45 72 78 89 120 186 197 252 298 364 393 406 475 599 664 735 753 785 885 912 932 998 1015 1023 1073 1099 1115 1179 1199 1245 1313 1577 2692 2922 2946 3082 3105", "poses_and_their_eV_above_it_on_the_structures_mesh": [["C to 1 Si (×2)", 0.0], ["C to 1 Si (×2)", 0.02]], "structure_Å": "I1 0.00 0.00 2.79; Si2 -2.33 0.28 3.62; I3 -3.38 -1.95 3.77; I4 -2.27 1.41 5.80; C5 -3.30 1.28 2.34; H6 -3.46 0.50 1.55; C7 -4.63 1.79 2.80; H8 -5.38 1.15 3.28; C9 -4.81 3.08 2.48; H10 -5.72 3.65 2.67; C11 -3.63 3.66 1.76; H12 -3.25 4.59 2.22; C13 -2.57 2.52 1.77; H14 -1.70 2.81 2.38; Si(s) -4.03 4.13 -0.08; Si(s) -1.90 2.15 -0.03"}, "run_times": ["a search for a fragment's poses with the learned potential PET-MAD (74 atoms): 652 s on 16 vCPUs (AMD EPYC).", "relaxations with a learned potential, and not DFT (74 atoms): 25 s on one shared H100.", "rev-vdW-DF2 relaxation of a slab, 6 runs (60 to 74 atoms): 35 to 204 s each on 16 vCPUs (AMD EPYC, Intel Xeon).", "rev-vdW-DF2 single point on a slab, with a search for lower electronic states, 3 runs (60 to 74 atoms): 21 to 171 s each on 16 vCPUs (AMD EPYC, Intel Xeon).", "r²SCAN+rVV10 single point on a slab, with a search for lower electronic states, 2 runs (60 to 74 atoms): 93 to 94 s each on 16 vCPUs (AMD EPYC, Intel Xeon).", "optB88-vdW single point on a slab, with a search for lower electronic states, 2 runs (60 to 74 atoms): 38 to 80 s each on 16 vCPUs (Intel Xeon).", "RPBE single point on a slab, with a search for lower electronic states, 2 runs (60 to 74 atoms): 30 to 33 s each on 16 vCPUs (AMD EPYC, Intel Xeon).", "rev-vdW-DF2 force constants of an adsorbate by finite differences in the DFT code, 3 runs (74 atoms): 266 to 572 s each on 16 vCPUs (AMD EPYC, Intel Xeon)."]}